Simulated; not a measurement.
{"formula": "TmCuIn", "space_group": "P-62m", "property": "relaxed structure and formation energy", "method": {"name": "r²SCAN", "program": "our DFT code", "known_error": "On compounds of trivalent lanthanides with 4f in the core in our tests, it missed measured volumes by 1.5% and five formation enthalpies by 0.1 eV per atom on average. Its competing phases and elements may have used one too. Put on one zero, their energies agreed within 0.13 meV per atom in nine of ten, but about one magnetic run in fifty ended in another state."}, "notes": ["A learned potential took the relaxation's first steps, and DFT finished it. No distortion of lower symmetry was looked for, except any that an order of spins or orbitals brings, so the crystal may be unstable against one.", "The hull is built from a list of measured and predicted phases of these elements, in the same method. Most of those were relaxed by a learned potential and then loosely by DFT, which in a few left the potential's cell as it was.", "The states at the Fermi level are averaged over about 0.1 eV.", "A label such as Cu1 counts that element's sites, in the structure's order.", "The formation energy is relative to hcp Tm (taken without spin, though weak 5d moments would lower it by about 25 meV per atom), fcc Cu and tetragonal In.", "Our list of phases has no other structure of this formula, so none was compared.", "Tm is calculated as trivalent, with its 4f electrons held in the core, so their moment and levels are left out. Its PAW file is pslibrary's, regenerated with an added f projector that was set by agreement with VASP.", "Holding 4f in the core leaves false steps in formation energy from one lanthanide to the next. The energy above the hull mostly cancels these steps. A frozen 4f shell overstates the lanthanides' contraction. In our r²SCAN tests against measured cells, insulators' volumes were typically 2% too large with Pr or Nd and 1 to 2% too small with Dy to Tm, against 0.5% too large with Y, La or Lu."], "structure": {"cell": {"a": 7.403, "c": 3.808}, "sites": [["Tm", "3f", 0.409, 0, 0], ["Cu", "1a", 0, 0, 0], ["Cu", "2d", "1/3", "2/3", 0.5], ["In", "3g", 0.7423, 0, 0.5]], "relaxed_in": "r²SCAN", "before_relaxation": {"source": "a calculated one from the Open Quantum Materials Database", "space_group": "P-62m", "cell": {"a": 7.473, "c": 3.824}, "sites": [["Tm", "3f", 0.409, 0, 0], ["Cu", "1a", 0, 0, 0], ["Cu", "2d", "1/3", "2/3", 0.5], ["In", "3g", 0.7404, 0, 0.5]]}}, "values": {"formation_energy_eV_per_atom": -0.504, "energy_above_hull_meV_per_atom": 0, "band_gap_eV": 0.0, "states_at_fermi_level_per_eV_per_atom": 0.34, "unenhanced_sommerfeld_coefficient_mJ_per_K2_per_mol_of_atoms": 0.8, "density_g_per_cm3": 9.57, "volume_Å3_per_atom": 20.08, "magnetic_order_without_4f_moments": "none", "dimensions_of_bonding": 3, "is_polar": false, "nearest_neighbours_Å": {"Cu–In": 2.7, "Tm–Cu": 2.94}, "neighbours": {"Tm": "5 Cu (4 at 2.94 and 1 at 3.03 Å) and 6 In (2 at 3.12 and 4 at 3.26 Å)", "Cu1": "6 In at 2.70 Å and 3 Tm at 3.03 Å", "Cu2": "3 In at 2.79 Å and 6 Tm at 2.94 Å", "In": "4 Cu (2 at 2.70 and 2 at 2.79 Å), 6 Tm (2 at 3.12 and 4 at 3.26 Å) and 2 In at 3.30 Å"}, "shortest_distances_of_other_pairs_Å": {"Tm–Tm": 3.81, "Cu–Cu": 3.81}, "lowest_mixture_of_other_formulas": [{"formula": "Tm5Cu2In4", "space_group": "Pbam", "share_of_atoms": 0.458, "formation_energy_eV_per_atom": -0.535, "structure_is_by_analogy": true}, {"formula": "TmCu4In", "space_group": "F-43m", "share_of_atoms": 0.375, "formation_energy_eV_per_atom": -0.335, "structure_is_from": "the Materials Project"}, {"formula": "Tm3In5", "space_group": "Pnma", "share_of_atoms": 0.167, "formation_energy_eV_per_atom": -0.554, "structure_is_by_analogy": true}], "energy_above_that_mixture_meV_per_atom": -41}, "notes_on_the_results": {"notes": ["The relaxed crystal is itself among the listed phases, one built by analogy with a form of ErCuIn.", "No lower state came from starting with parallel spins."]}, "run_times": {"relaxation_and_ground_state": ["The learned potential PET-OMat, first guess at the structure, which DFT may not use (9 atoms): 7 s on 4 vCPUs (AMD EPYC).", "Our DFT code, r²SCAN single point, 5 runs (9 atoms): from 11 s (250 k-points, light settings) to 29 s (250 k-points, spin-polarised, light settings) on 4 vCPUs (AMD EPYC), summing to 1.9 min.", "Our DFT code, r²SCAN relaxation (9 atoms, 250 k-points, 7 steps): 38 s on 4 vCPUs (AMD EPYC).", "Our DFT code, r²SCAN relaxation (9 atoms, 637 k-points, 5 steps): 18 s on 16 vCPUs (AMD EPYC).", "Our DFT code, r²SCAN single point with band energies (9 atoms, 270 k-points, bands at 128 k-points): 15 s on 16 vCPUs (AMD EPYC).", "Together these used 19 vCPU-minutes."]}}